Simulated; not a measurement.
{"material": "amorphous La₅₄Hf₄₆ oxide", "nominal_atomic_percent": {"Hf": 16.85, "La": 19.78, "O": 63.37}, "how_its_cells_were_made": "The learned potential PET-MAD-S 1.6 cooled 6 melts of about 101 atoms (starting temperature 4300 to 4500 K) at 94 to 99 K/ps, with its pressure corrected to DFT's, to 45% of their starting temperature, and then to 300 K in a few ps. VASP, in r²SCAN+rVV10 without spin, then relaxed each glass's atoms and volume at 0 K. Springs kept the hot anions from pairing. So fast a quench leaves more disorder than a real glass has, and the composition may really crystallise or unmix.", "cell": "Number 1 of 6. One cell's values scatter about the glass's.", "atoms_in_the_cell": {"Hf": 17, "La": 20, "O": 64}, "structure": {"method": "A learned potential's quench, last relaxed in r²SCAN+rVV10 by our DFT code.", "cubic_cell_side_angstrom": 11.593, "positions_angstrom": {"Hf": [[10.56, 8.1, 10.17], [5.49, 9.89, 1.08], [10.97, 0.3, 10.16], [10.99, 5.43, 2.32], [2.58, 10.4, 2.63], [1.3, 6.26, 7.7], [11.34, 2.29, 1.7], [11.2, 10.03, 1.37], [4.05, 10.62, 5.79], [4.77, 8.0, 3.71], [8.46, 2.07, 9.2], [4.53, 1.36, 7.98], [4.3, 7.91, 9.05], [11.18, 4.58, 5.51], [9.51, 11.0, 7.41], [6.75, 8.28, 6.39], [5.5, 6.67, 0.38]], "La": [[3.09, 1.09, 11.35], [4.29, 4.92, 5.56], [8.07, 10.28, 4.1], [8.19, 0.63, 1.03], [10.74, 4.64, 9.87], [1.47, 7.43, 4.31], [9.88, 1.59, 4.61], [3.61, 4.44, 9.65], [1.05, 2.04, 8.02], [6.54, 10.55, 9.25], [1.73, 10.07, 8.27], [1.95, 7.84, 0.36], [7.38, 5.95, 9.02], [1.87, 2.02, 4.23], [7.58, 4.07, 1.21], [10.08, 7.85, 6.41], [3.22, 4.5, 1.87], [5.47, 1.37, 3.42], [7.15, 2.63, 6.36], [7.92, 5.76, 4.43]], "O": [[1.34, 0.43, 9.92], [11.38, 11.48, 8.06], [2.77, 0.33, 6.98], [1.22, 6.28, 2.14], [5.5, 5.27, 1.81], [3.53, 6.46, 3.78], [8.23, 8.15, 4.86], [5.69, 9.52, 4.99], [0.93, 8.04, 6.77], [10.02, 10.65, 5.55], [6.47, 2.11, 1.66], [3.61, 8.82, 1.95], [3.8, 3.28, 11.56], [5.28, 0.58, 6.19], [4.89, 3.36, 7.37], [0.81, 9.29, 2.9], [3.96, 9.36, 7.4], [1.27, 4.44, 8.84], [2.65, 8.71, 9.84], [5.15, 8.6, 10.99], [6.21, 8.19, 8.35], [9.42, 2.36, 2.36], [9.05, 1.33, 7.13], [6.52, 10.9, 2.49], [11.08, 8.04, 0.65], [6.59, 1.44, 8.58], [8.95, 0.01, 9.52], [5.72, 6.91, 5.2], [7.74, 9.99, 7.01], [8.0, 6.73, 6.88], [3.45, 6.17, 0.13], [10.79, 0.76, 0.51], [1.81, 2.39, 1.75], [8.35, 3.9, 8.45], [7.59, 1.09, 4.5], [4.49, 11.57, 9.45], [1.63, 5.33, 5.88], [5.18, 6.2, 9.82], [10.64, 2.28, 9.46], [9.28, 3.92, 5.34], [1.52, 10.74, 0.96], [6.82, 10.71, 11.45], [10.09, 9.04, 8.41], [0.49, 7.0, 9.64], [0.26, 2.68, 5.9], [11.59, 3.87, 3.44], [10.97, 10.02, 10.83], [11.09, 4.19, 0.69], [3.73, 3.28, 3.94], [6.0, 8.07, 2.03], [3.31, 6.45, 7.98], [10.91, 5.66, 7.24], [3.28, 0.1, 4.09], [8.29, 2.55, 11.08], [9.5, 10.52, 2.22], [7.18, 5.87, 11.39], [10.84, 6.31, 4.39], [3.18, 9.16, 4.47], [3.09, 2.26, 9.05], [4.1, 11.34, 1.47], [9.39, 6.55, 10.02], [9.01, 5.57, 2.4], [6.35, 4.09, 4.82], [0.09, 0.97, 3.24]]}}, "density": {"method": "The volume that VASP's r²SCAN+rVV10 gave after the learned potential's quench.", "known_error": "It was 4% from the measured density (root mean square) in 45 oxide glasses and dense films.", "g_per_cm3": 7.29}, "thermal_conductivity": {"method": "Calculated by the harmonic theory of Allen and Feldman, in r²SCAN+rVV10 without spin, by our plane-wave PAW DFT code. That relaxed the cell's atoms again at its volume, to 0.003 eV/Å, and found its force constants by perturbation theory, at 500 eV and Γ. They were interpolated to 4×4×4 wavevectors, with the long-ranged forces of the Born charges. A mode's diffusivity sums its couplings to the others by the heat flux, and we gave that sum's delta function a Gaussian's standard deviation of 0.93 meV, which is four spacings of the lower half of the modes. The modes have Bose–Einstein statistics, and the structure is frozen at every temperature. Anharmonicity, the long free paths of sound waves, any electrons' heat and a film's interfaces are left out.", "known_error": "It usually reads low, and it failed its check on films. For about 55 bulk oxide glasses at room temperature, it gave a median 0.8 of the measured value, and 0.65 to 1.1 for eight in ten. About a quarter of those were measured as diffusivities, which we multiplied by our own heat capacities. For 19 oxide and nitride films the median was 0.8 too, but that range was 0.5 to 1.6, and it predicted the changes between one laboratory's films no better than assuming none. In–Zn and In–Ga–Zn oxides read 0.45 to 0.75, and no oxide of Hf or Zr could be checked. Other temperatures are nearly unchecked, and the cold values can be much lower still, as Si₃N₄'s was at 100 K.", "at_300_k_w_per_m_k": 0.7, "along_x_y_and_z_at_300_k_w_per_m_k": [0.706, 0.724, 0.669], "by_temperature_w_per_m_k": {"100 K": 0.389, "150 K": 0.513, "200 K": 0.6, "250 K": 0.659, "300 K": 0.7, "400 K": 0.748, "500 K": 0.774, "600 K": 0.789}}, "dielectric_response": {"method": "Perturbation theory in r²SCAN+rVV10 by our DFT code, on a shifted 2×2×2 mesh, with the ions' part from the harmonic modes at Γ. One soft mode can dominate that part in a cell.", "known_error": "These weren't themselves checked against measurements. In 356 oxide cells both constants were a median 2% above those of a method in VASP, whose static constant erred by about 25% against measured oxides. That one was 1.6 to 1.8 times too high for five of nine films with much La or Zr, and only 0.4 to 0.6 of the four highest measured constants, those of Nb₂O₅, SrTa₂O₆, LaLuO₃ and a bismuth borate.", "electronic_dielectric_constant": 4.08, "static_dielectric_constant": 21.8, "mean_born_charges_e": {"Hf": 4.67, "La": 4.12, "O": -2.53}}, "run_times": ["r²SCAN+rVV10 relaxation, perturbation theory with a field and Allen–Feldman sums in our DFT code (101 atoms): 946 s on 16 vCPUs (AMD EPYC)."]}